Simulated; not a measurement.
{"series": "XPS lines: the passivants of one N vacancy (at N133, a vacancy of N) in a stack of Al₀.₂₅Ga₀.₇₅N on GaN(0001), by the passivant", "what_changes": "the passivant. The atom with the hole differs too, as each member says", "about": "These values are gathered from the members' own records, and the series may have further members that aren't given here. A pair of members is compared in the methods that have both. The methods disagree on it if two put it in opposite orders, each by more than any stated margin, and it's otherwise too close to tell if one is within that margin. Signs are counted likewise. A percentage is null where the mean size is within the margin. Agreement between methods doesn't show that they're right.", "quantities": [{"quantity": "the change that the defect makes in an atom's Ga 2p binding energy, in eV, with the defect in charge +2", "methods_and_checks": ["XPS binding energies by ΔSCF in VASP 6.6.1, with plane waves to 420 eV and PAW potentials, in the screened hybrid HSE06, the meta-GGA r²SCAN and the GGA PBEsol, each self-consistent. A binding energy is the total energy with one core electron taken from one atom, less the ground state's, with the atoms held. The valence electrons relax about the hole. The hole is spherical and has no spin, and the other core electrons are frozen, so there are no multiplets, spin–orbit splittings, satellites or widths. The structures were relaxed beforehand in our DFT code's HSE06. The runs have the one k-point (¼, ¼, ¼). The electron leaves the cell, and the hole's periodic images are removed by this study's own solution of Komsa and Pasquarello's model, with the layers' calculated optical permittivities. That leaves a lone hole at its nearest interface, with the thick layer on each side going on for ever, and with any layer of under 8.5 Å between them as it is. No layer has free carriers. The defect has the lowest form that a search found near its site, from starts that were built by rule or proposed by learned potentials. It's named as it was built, and its bonds show what it became. Only a few of the added and near atoms have a hole. Most near ones were picked for a bond to an added atom or for the largest change of their potential in our DFT code, so they aren't typical. Each charge has the spin that a search for lower electronic states found in our DFT code, and keeps it with the hole. Of the charges that stayed at the defect, those given are up to three that HSE06 has lowest as the Fermi level crosses the gap of GaN, with the one at its top, and the neutral one of a bare O vacancy. None under −4 was tried, and those over +4 only for some impurities and added protons. The defect's own images are removed by that model too, with static permittivities, and its cell is lined up with the clean stack at the far atoms. Each binding energy is calculated as a difference from the same line in a gas. A shift uses no measured value. The valence edge of GaN is its bulk's, at the layer's middle in the clean stack, in each functional's own bands, and a crystal's includes spin–orbit coupling. Its distance from this cell's last filled level is our DFT code's, with r²SCAN's for PBEsol. A measurement from the Fermi level is higher by that level's height over the edge. Against measurements, this study's HSE06 values (r²SCAN's at metals) were off on average by 0.32 eV (28.4%) in 55 shifts of atoms at interfaces or defects (with the right sign in 50 of the 51 of 0.3 eV or more), 0.33 eV (12.1%) in 16 shifts between layers (with the right sign in 16 of the 16 of 0.3 eV or more) and 0.42 eV (42% of a typical shift of 1 eV) in 38 lines counted from another element's or from a metal's Fermi level. Our marks are 25% with nine right signs in ten for each of the first two groups, and 0.5 eV for the third. By those, the first misses. Without GeO₂'s values, whose miss led us to change Ge's PAW file, the first group was 0.29 eV (26.6%) off, and the first misses. 49 more measured values have no calculated one. A measured peak's assignment to a bonding is itself often inferred, and some were measured on another shell, as Ga's and Ge's 3d. Of the shifts in the first two groups, Ga's 6 were 0.39 eV (55%) off, too small. As a test of the frozen core, HSE06's shifts between gas molecules were set against all-electron ΔSCF in PySCF: Ga 2p was, on average over 2 shifts, 0.08 eV (5%) too large. Each value is one atom's, in one small model, and atoms of one bonding differ by a few tenths of an eV in a glass. The core is frozen but for the hole."], "members": [{"member": "a vacancy of N, with F (built at N133), 1.6 Å into the GaN from interface 1: Ga153, bonded to the added F, with bonds to three N and one F", "HSE06": 1.6, "r²SCAN": 1.54, "PBEsol": 1.41}, {"member": "a vacancy of N, with H (built at N133), 1.4 Å into the GaN from interface 1: Ga153, 2.1 Å from the defect's centre, with bonds to three N", "note": "With the defect in charge +2, the passivant is beyond a covalent bond's length from every atom of the stack.", "HSE06": 1.42, "r²SCAN": 1.32, "PBEsol": 1.21}, {"member": "a vacancy of N, with H (built at N133), 1.4 Å into the GaN from interface 1: Ga160, 2.1 Å from the defect's centre, with bonds to three N", "note": "With the defect in charge +2, the passivant is beyond a covalent bond's length from every atom of the stack.", "HSE06": 1.41, "r²SCAN": 1.31, "PBEsol": 1.21}], "agreement": {"margin": 0.1, "all methods": {"on_each_member's_sign": {"agree": 3, "disagree": 0}, "on_each_pair's_order": {"agree": 2, "disagree": 0, "too_close_to_tell": 1}}, "r²SCAN against HSE06": {"on_each_member's_sign": {"agree": 3, "disagree": 0}, "on_each_pair's_order": {"agree": 2, "disagree": 0, "too_close_to_tell": 1}, "mean_difference": -0.0867, "mean_absolute_difference_as_percent_of_the_mean_size": 5.9, "mean_absolute_difference_in_changes_between_members_as_percent_of_their_mean_size": 21.1}, "PBEsol against HSE06": {"on_each_member's_sign": {"agree": 3, "disagree": 0}, "on_each_pair's_order": {"agree": 2, "disagree": 0, "too_close_to_tell": 1}, "mean_difference": -0.2, "mean_absolute_difference_as_percent_of_the_mean_size": 13.5, "mean_absolute_difference_in_changes_between_members_as_percent_of_their_mean_size": 10.5}}}, {"quantity": "the change that the defect makes in an atom's N 1s binding energy, in eV, with the defect in charge +2", "methods_and_checks": ["XPS binding energies by ΔSCF in VASP 6.6.1, with plane waves to 420 eV and PAW potentials, in the screened hybrid HSE06, the meta-GGA r²SCAN and the GGA PBEsol, each self-consistent. A binding energy is the total energy with one core electron taken from one atom, less the ground state's, with the atoms held. The valence electrons relax about the hole. The hole is spherical and has no spin, and the other core electrons are frozen, so there are no multiplets, spin–orbit splittings, satellites or widths. The structures were relaxed beforehand in our DFT code's HSE06. The runs have the one k-point (¼, ¼, ¼). The electron leaves the cell, and the hole's periodic images are removed by this study's own solution of Komsa and Pasquarello's model, with the layers' calculated optical permittivities. That leaves a lone hole at its nearest interface, with the thick layer on each side going on for ever, and with any layer of under 8.5 Å between them as it is. No layer has free carriers. The defect has the lowest form that a search found near its site, from starts that were built by rule or proposed by learned potentials. It's named as it was built, and its bonds show what it became. Only a few of the added and near atoms have a hole. Most near ones were picked for a bond to an added atom or for the largest change of their potential in our DFT code, so they aren't typical. Each charge has the spin that a search for lower electronic states found in our DFT code, and keeps it with the hole. Of the charges that stayed at the defect, those given are up to three that HSE06 has lowest as the Fermi level crosses the gap of GaN, with the one at its top, and the neutral one of a bare O vacancy. None under −4 was tried, and those over +4 only for some impurities and added protons. The defect's own images are removed by that model too, with static permittivities, and its cell is lined up with the clean stack at the far atoms. Each binding energy is calculated as a difference from the same line in a gas, and put on an absolute scale by the measured N 1s at 405.56 eV in NH₃ (as given in Huang, J. Chem. Theory Comput., 20, 7990, 2024). A shift uses no measured value. The valence edge of GaN is its bulk's, at the layer's middle in the clean stack, in each functional's own bands, and a crystal's includes spin–orbit coupling. Its distance from this cell's last filled level is our DFT code's, with r²SCAN's for PBEsol. A measurement from the Fermi level is higher by that level's height over the edge. Against measurements, this study's HSE06 values (r²SCAN's at metals) were off on average by 0.32 eV (28.4%) in 55 shifts of atoms at interfaces or defects (with the right sign in 50 of the 51 of 0.3 eV or more), 0.33 eV (12.1%) in 16 shifts between layers (with the right sign in 16 of the 16 of 0.3 eV or more) and 0.42 eV (42% of a typical shift of 1 eV) in 38 lines counted from another element's or from a metal's Fermi level. Our marks are 25% with nine right signs in ten for each of the first two groups, and 0.5 eV for the third. By those, the first misses. Without GeO₂'s values, whose miss led us to change Ge's PAW file, the first group was 0.29 eV (26.6%) off, and the first misses. 49 more measured values have no calculated one. A measured peak's assignment to a bonding is itself often inferred, and some were measured on another shell, as Ga's and Ge's 3d. As a test of the frozen core, HSE06's shifts between gas molecules were set against all-electron ΔSCF in PySCF: N 1s was, on average over 5 shifts, 0.07 eV (2%) off. Each value is one atom's, in one small model, and atoms of one bonding differ by a few tenths of an eV in a glass. The core is frozen but for the hole."], "members": [{"member": "a vacancy of N, with F (built at N133), 1.6 Å into the GaN from interface 1: N137, 3.2 Å from the defect's centre, with bonds to four Ga", "HSE06": 0.92, "r²SCAN": 0.88, "PBEsol": 0.82}, {"member": "a vacancy of N, with H (built at N133), 1.4 Å into the GaN from interface 1: N137, 3.2 Å from the defect's centre, with bonds to four Ga", "note": "With the defect in charge +2, the passivant is beyond a covalent bond's length from every atom of the stack.", "HSE06": 0.89, "r²SCAN": 0.85, "PBEsol": 0.79}], "agreement": {"margin": 0.1, "all methods": {"on_each_member's_sign": {"agree": 2, "disagree": 0}, "on_each_pair's_order": {"agree": 0, "disagree": 0, "too_close_to_tell": 1}}, "r²SCAN against HSE06": {"on_each_member's_sign": {"agree": 2, "disagree": 0}, "on_each_pair's_order": {"agree": 0, "disagree": 0, "too_close_to_tell": 1}, "mean_difference": -0.04, "mean_absolute_difference_as_percent_of_the_mean_size": 4.4, "mean_absolute_difference_in_changes_between_members_as_percent_of_their_mean_size": null}, "PBEsol against HSE06": {"on_each_member's_sign": {"agree": 2, "disagree": 0}, "on_each_pair's_order": {"agree": 0, "disagree": 0, "too_close_to_tell": 1}, "mean_difference": -0.1, "mean_absolute_difference_as_percent_of_the_mean_size": 11.0, "mean_absolute_difference_in_changes_between_members_as_percent_of_their_mean_size": null}}}, {"quantity": "the change that the defect makes in an atom's Ga 2p binding energy, in eV, with the defect in charge 0", "methods_and_checks": ["XPS binding energies by ΔSCF in VASP 6.6.1, with plane waves to 420 eV and PAW potentials, in the screened hybrid HSE06, the meta-GGA r²SCAN and the GGA PBEsol, each self-consistent. A binding energy is the total energy with one core electron taken from one atom, less the ground state's, with the atoms held. The valence electrons relax about the hole. The hole is spherical and has no spin, and the other core electrons are frozen, so there are no multiplets, spin–orbit splittings, satellites or widths. The structures were relaxed beforehand in our DFT code's HSE06. The runs have the one k-point (¼, ¼, ¼). The electron leaves the cell, and the hole's periodic images are removed by this study's own solution of Komsa and Pasquarello's model, with the layers' calculated optical permittivities. That leaves a lone hole at its nearest interface, with the thick layer on each side going on for ever, and with any layer of under 8.5 Å between them as it is. No layer has free carriers. The defect has the lowest form that a search found near its site, from starts that were built by rule or proposed by learned potentials. It's named as it was built, and its bonds show what it became. Only a few of the added and near atoms have a hole. Most near ones were picked for a bond to an added atom or for the largest change of their potential in our DFT code, so they aren't typical. Each charge has the spin that a search for lower electronic states found in our DFT code, and keeps it with the hole. Of the charges that stayed at the defect, those given are up to three that HSE06 has lowest as the Fermi level crosses the gap of GaN, with the one at its top, and the neutral one of a bare O vacancy. None under −4 was tried, and those over +4 only for some impurities and added protons. The defect's own images are removed by that model too, with static permittivities, and its cell is lined up with the clean stack at the far atoms. Each binding energy is calculated as a difference from the same line in a gas. A shift uses no measured value. The valence edge of GaN is its bulk's, at the layer's middle in the clean stack, in each functional's own bands, and a crystal's includes spin–orbit coupling. Its distance from this cell's last filled level is our DFT code's, with r²SCAN's for PBEsol. A measurement from the Fermi level is higher by that level's height over the edge. Against measurements, this study's HSE06 values (r²SCAN's at metals) were off on average by 0.32 eV (28.4%) in 55 shifts of atoms at interfaces or defects (with the right sign in 50 of the 51 of 0.3 eV or more), 0.33 eV (12.1%) in 16 shifts between layers (with the right sign in 16 of the 16 of 0.3 eV or more) and 0.42 eV (42% of a typical shift of 1 eV) in 38 lines counted from another element's or from a metal's Fermi level. Our marks are 25% with nine right signs in ten for each of the first two groups, and 0.5 eV for the third. By those, the first misses. Without GeO₂'s values, whose miss led us to change Ge's PAW file, the first group was 0.29 eV (26.6%) off, and the first misses. 49 more measured values have no calculated one. A measured peak's assignment to a bonding is itself often inferred, and some were measured on another shell, as Ga's and Ge's 3d. Of the shifts in the first two groups, Ga's 6 were 0.39 eV (55%) off, too small. As a test of the frozen core, HSE06's shifts between gas molecules were set against all-electron ΔSCF in PySCF: Ga 2p was, on average over 2 shifts, 0.08 eV (5%) too large. Each value is one atom's, in one small model, and atoms of one bonding differ by a few tenths of an eV in a glass. The core is frozen but for the hole."], "members": [{"member": "a vacancy of N, with F (built at N133), 2.2 Å into the GaN from interface 1: Ga153, 2.3 Å from the defect's centre, with bonds to three N and one Ga", "HSE06": -0.32, "r²SCAN": -0.33, "PBEsol": -0.31}, {"member": "a vacancy of N, with H (built at N133), 0.9 Å into the GaN from interface 1: Ga153, bonded to the added H, with bonds to three N and one H", "HSE06": 0.36, "r²SCAN": 0.32, "PBEsol": 0.27}, {"member": "a vacancy of N, with H (built at N133), 0.9 Å into the GaN from interface 1: Ga160, bonded to the added H, with bonds to three N and one H", "HSE06": 0.33, "r²SCAN": 0.29, "PBEsol": 0.25}], "agreement": {"margin": 0.1, "all methods": {"on_each_member's_sign": {"agree": 3, "disagree": 0}, "on_each_pair's_order": {"agree": 2, "disagree": 0, "too_close_to_tell": 1}}, "r²SCAN against HSE06": {"on_each_member's_sign": {"agree": 3, "disagree": 0}, "on_each_pair's_order": {"agree": 2, "disagree": 0, "too_close_to_tell": 1}, "mean_difference": -0.03, "mean_absolute_difference_as_percent_of_the_mean_size": 8.9, "mean_absolute_difference_in_changes_between_members_as_percent_of_their_mean_size": 4.4}, "PBEsol against HSE06": {"on_each_member's_sign": {"agree": 3, "disagree": 0}, "on_each_pair's_order": {"agree": 2, "disagree": 0, "too_close_to_tell": 1}, "mean_difference": -0.0533, "mean_absolute_difference_as_percent_of_the_mean_size": 17.8, "mean_absolute_difference_in_changes_between_members_as_percent_of_their_mean_size": 14.7}}}, {"quantity": "the change that the defect makes in an atom's N 1s binding energy, in eV, with the defect in charge 0", "methods_and_checks": ["XPS binding energies by ΔSCF in VASP 6.6.1, with plane waves to 420 eV and PAW potentials, in the screened hybrid HSE06, the meta-GGA r²SCAN and the GGA PBEsol, each self-consistent. A binding energy is the total energy with one core electron taken from one atom, less the ground state's, with the atoms held. The valence electrons relax about the hole. The hole is spherical and has no spin, and the other core electrons are frozen, so there are no multiplets, spin–orbit splittings, satellites or widths. The structures were relaxed beforehand in our DFT code's HSE06. The runs have the one k-point (¼, ¼, ¼). The electron leaves the cell, and the hole's periodic images are removed by this study's own solution of Komsa and Pasquarello's model, with the layers' calculated optical permittivities. That leaves a lone hole at its nearest interface, with the thick layer on each side going on for ever, and with any layer of under 8.5 Å between them as it is. No layer has free carriers. The defect has the lowest form that a search found near its site, from starts that were built by rule or proposed by learned potentials. It's named as it was built, and its bonds show what it became. Only a few of the added and near atoms have a hole. Most near ones were picked for a bond to an added atom or for the largest change of their potential in our DFT code, so they aren't typical. Each charge has the spin that a search for lower electronic states found in our DFT code, and keeps it with the hole. Of the charges that stayed at the defect, those given are up to three that HSE06 has lowest as the Fermi level crosses the gap of GaN, with the one at its top, and the neutral one of a bare O vacancy. None under −4 was tried, and those over +4 only for some impurities and added protons. The defect's own images are removed by that model too, with static permittivities, and its cell is lined up with the clean stack at the far atoms. Each binding energy is calculated as a difference from the same line in a gas, and put on an absolute scale by the measured N 1s at 405.56 eV in NH₃ (as given in Huang, J. Chem. Theory Comput., 20, 7990, 2024). A shift uses no measured value. The valence edge of GaN is its bulk's, at the layer's middle in the clean stack, in each functional's own bands, and a crystal's includes spin–orbit coupling. Its distance from this cell's last filled level is our DFT code's, with r²SCAN's for PBEsol. A measurement from the Fermi level is higher by that level's height over the edge. Against measurements, this study's HSE06 values (r²SCAN's at metals) were off on average by 0.32 eV (28.4%) in 55 shifts of atoms at interfaces or defects (with the right sign in 50 of the 51 of 0.3 eV or more), 0.33 eV (12.1%) in 16 shifts between layers (with the right sign in 16 of the 16 of 0.3 eV or more) and 0.42 eV (42% of a typical shift of 1 eV) in 38 lines counted from another element's or from a metal's Fermi level. Our marks are 25% with nine right signs in ten for each of the first two groups, and 0.5 eV for the third. By those, the first misses. Without GeO₂'s values, whose miss led us to change Ge's PAW file, the first group was 0.29 eV (26.6%) off, and the first misses. 49 more measured values have no calculated one. A measured peak's assignment to a bonding is itself often inferred, and some were measured on another shell, as Ga's and Ge's 3d. As a test of the frozen core, HSE06's shifts between gas molecules were set against all-electron ΔSCF in PySCF: N 1s was, on average over 5 shifts, 0.07 eV (2%) off. Each value is one atom's, in one small model, and atoms of one bonding differ by a few tenths of an eV in a glass. The core is frozen but for the hole."], "members": [{"member": "a vacancy of N, with F (built at N133), 2.2 Å into the GaN from interface 1: N137, 2.6 Å from the defect's centre, with bonds to four Ga", "HSE06": 0.0, "r²SCAN": 0.0, "PBEsol": 0.0}, {"member": "a vacancy of N, with H (built at N133), 0.9 Å into the GaN from interface 1: N137, 4.2 Å from the defect's centre, with bonds to four Ga", "HSE06": -0.24, "r²SCAN": -0.24, "PBEsol": -0.23}], "agreement": {"margin": 0.1, "all methods": {"on_each_member's_sign": {"agree": 1, "disagree": 0, "too_close_to_tell": 1}, "on_each_pair's_order": {"agree": 1, "disagree": 0}}, "r²SCAN against HSE06": {"on_each_member's_sign": {"agree": 1, "disagree": 0, "too_close_to_tell": 1}, "on_each_pair's_order": {"agree": 1, "disagree": 0}, "mean_difference": 0.0, "mean_absolute_difference_as_percent_of_the_mean_size": 0.0, "mean_absolute_difference_in_changes_between_members_as_percent_of_their_mean_size": 0.0}, "PBEsol against HSE06": {"on_each_member's_sign": {"agree": 1, "disagree": 0, "too_close_to_tell": 1}, "on_each_pair's_order": {"agree": 1, "disagree": 0}, "mean_difference": 0.005, "mean_absolute_difference_as_percent_of_the_mean_size": 4.2, "mean_absolute_difference_in_changes_between_members_as_percent_of_their_mean_size": 4.2}}}]}